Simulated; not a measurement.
{"formula": "RhSn", "space_group": "P6_3/mmc", "property": "electric field gradients and quadrupole couplings", "method": {"name": "r²SCAN", "program": "dft", "known_error": "In our tests on 74 crystals, 83 quadrupole couplings of various elements lay typically 10% from the measured ones, and within 25% four times in five, though small ones can be far off."}, "notes": ["The gradients are for atoms at rest. Vzz is the tensor's principal value of largest size.", "Spin–orbit coupling is left out, which can move the gradients at and beside Sn. In our tests it moved some heavy elements' by next to nothing, and Bi's in Bi₂Se₃ by over half."], "caution": "Some of these results are doubtful; see the notes after them.", "structure": {"cell": {"a": 3.915, "c": 5.738}, "sites": [["Rh", "2a", 0, 0, 0], ["Sn", "2c", "1/3", "2/3", 0.25]], "relaxed_in": "r²SCAN", "starting_structure": "a calculated one from the Alexandria database"}, "values": {"sites": {"Rh": {"Vzz_1e21_V_per_m2": -10.7, "asymmetry": 0.0, "Vzz_axis": "along c (towards a neighbouring Rh)"}, "Sn": {"Vzz_1e21_V_per_m2": 6.01, "asymmetry": 0.0}}}, "ground_state": {"method": "r²SCAN", "program": "dft", "energy_above_hull_meV_per_atom": 11, "magnetic_order": "none"}, "notes_on_the_results": {"notes": ["By Löwdin's projections, Rh's d orbitals hold 8.52 electrons, and dxy + dx²−y² − (dxz + dyz)/2 − dz² is +0.14, with z along the axis of Vzz. These counts move charge from anions to cations, so they compare only between sites with like neighbours, and to about 0.03 electron. A positive imbalance makes Vzz more positive, but uneven p orbitals, which aren't counted, often outweigh it.", "At Sn, a coarser mesh of k-points may change the gradient by up to a quarter, or by 0.04 × 10²¹ V/m² where it is small.", "The remaining notes are on the crystal's structure and ground state.", "The crystal lies 11 meV per atom above another structure of this formula, one built by analogy with a form of RhGe, in space group Pnma."]}, "run_times": {"this_property": ["r²SCAN single point with electric field gradients (4 atoms, 16,820 k-points): 17 s on 16 vCPUs (Intel Xeon).", "r²SCAN single point with electric field gradients (4 atoms, 6,174 k-points): 32 s on 4 vCPUs (Intel Xeon).", "r²SCAN single point (4 atoms, 3,468 k-points): 23 s on 4 vCPUs (Intel Xeon).", "Together these used 8.2 vCPU-minutes."]}}